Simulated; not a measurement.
{"formula": "Co2(SeO3)F2", "space_group": "Pnma", "property": "orbital make-up of the electronic states", "method": {"name": "r²SCAN+U (U = 2.3 eV on Co), with Löwdin's projections of the states", "program": "our DFT code", "known_error": "In our tests on eleven compounds of Cr to Ni, VASP's U, which acts on other orbitals than our DFT code's, gave the d states 1 to 9 points more of the valence edge, in one made the lowest empty state another band's, and moved the d states' centre up by up to 0.4 eV and the anion's p down by up to 0.6 in the five where those were compared, while another choice of orbitals often changes a share by 10 to 60% of itself."}, "notes": ["Our DFT code projects the states on free atoms' orbitals, made orthogonal by Löwdin's method, and our own script averages over energy, so counts and shares are approximate.", "A shell's centre is the mean energy of the middle 80% of its filled states, over all its element's atoms, and its marks are the means around their 10% and 90% points. Its count includes its share of the bonds, so a formally empty shell has one too.", "What a shell has below the lowest energy that is counted, as in the 2s bands of N, O and F, is left out, so its count can be short.", "Energies are from the valence-band top, and states are counted down to −12 eV. A shell may have gaps between its marks, so its centre is a mean and needn't be a level. Weight in a distant band can pull a mark far out, and the centre too.", "The U lowers the filled states of the shell that it acts on and raises the empty ones, so these figures depend on its size.", "The shares of the highest filled and the lowest empty state are means over any states that are degenerate with them. Those within 0.3 eV can differ, since a flatter band nearby can outweigh that state.", "The rest of the states lies in shells that aren't named, such as most elements' outer s, or in no orbital, as between the atoms. Most metals' empty p shells aren't projected on, so their neighbours' counts and shares take in part of that weight.", "These states are calculated without spin–orbit coupling, which would split Se 4p.", "The remaining notes are on the crystal's structure and ground state.", "In our tests on oxides, the gap in r²SCAN with a U missed measured ones by 0.5 eV on average, and was about as often too wide as too narrow.", "r²SCAN+U can choose the wrong magnetic order, or give one to a crystal that really has none."], "caution": "The crystal's structure or ground state is in some doubt; see the notes after the results.", "structure": {"cell": {"a": 7.299, "b": 10, "c": 5.337}, "sites": [["Co", "8d", 0.0927, 0.0651, 0.2469], ["Se", "4c", 0.3162, 0.25, 0.6476], ["O", "4c", 0.164, 0.25, 0.3964], ["O", "8d", 0.0423, 0.6204, 0.0742], ["F", "8d", 0.1584, 0.5456, 0.5739]], "relaxed_in": "r²SCAN+U (U = 2.3 eV on Co)", "starting_structure": "a measured one from the Crystallography Open Database"}, "values": {"filled_shells": {"Co 3d": {"electrons_per_atom": 7.2, "centre_eV": -2.23, "lower_mark_eV": -5.3, "upper_mark_eV": -0.2}, "Se 4p": {"electrons_per_atom": 2.1, "centre_eV": -5.16, "lower_mark_eV": -6.8, "upper_mark_eV": -1.4}, "O 2p": {"electrons_per_atom": 5.0, "centre_eV": -3.35, "lower_mark_eV": -6.9, "upper_mark_eV": -0.9}, "F 2p": {"electrons_per_atom": 5.7, "centre_eV": -4.17, "lower_mark_eV": -5.9, "upper_mark_eV": -1.9}}, "shares_within_0.3_eV_of_the_valence_band_top_percent": {"Co 3d": 73, "O 2p": 17, "F 2p": 6, "Se 4p": 2, "the rest": 2}, "shares_within_0.3_eV_of_the_conduction_band_bottom_percent": {"Co 3d": 94, "O 2p": 2, "Se 4p": 2, "F 2p": 1, "the rest": 2}, "shares_of_the_highest_filled_state_percent": {"Co 3d": 69, "O 2p": 21, "F 2p": 6, "Se 4p": 1, "the rest": 2}, "shares_of_the_lowest_empty_state_percent": {"Co 3d": 93, "Se 4p": 3, "O 2p": 2, "F 2p": 1, "the rest": 2}}, "ground_state": {"method": "r²SCAN+U", "program": "our DFT code", "energy_above_hull_meV_per_atom": 0, "magnetic_order": "antiferromagnetic"}, "notes_on_the_results": {"notes": ["The remaining notes are on the crystal's structure and ground state.", "The electrons with a U may settle in several states, and this is the lowest that a search found in this cell."]}, "run_times": {"this_property": ["Our DFT code, r²SCAN+U single point with density of states (32 atoms, 60 k-points, 528-point k-mesh for the density of states, spin-polarised): 6.2 min on 16 vCPUs (AMD EPYC)."]}}